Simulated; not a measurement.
{"material": "amorphous SiO₂/largely crystalline HfO₂ with an oxide layer of 75% Ba and 25% Sc", "family": "dipole layers between amorphous silica and largely crystalline hafnia", "design": {"dopant": "Ba", "codopant": "Sc", "share": 25}, "added_cations_1e14_per_cm2": {"Ba": 5.44, "Sc": 1.81}, "method": "Learned potentials made this structure. NEP89 quenched the two films, and PET-MAD relaxed them, and then, with every mass set to 25 u, melted the middle of the stack at 5000 K, held it at 3200 K for 4.5 ps, cooled it to 1400 K in 9 ps and then to 100 K, and relaxed it. r²SCAN at 500 eV (PAW, Γ point, dipole correction) then relaxed it for up to 12 steps, towards 0.12 eV/Å. Atoms tagged 0 stayed where the potentials put them, and those tagged 2 moved as one body. The undoped stacks' and crystalline oxides' values were calculated beforehand in the DFT code, with the same PAW files. A threshold shift is the vacuum step of a blank, which is the same stack with a layer of HfO₂, less this stack's.", "check_against_measurements": "This method missed its check: for six elements, differences between mean shifts were 0.32 V off, where 0.25 was allowed and predicting no change gives 0.44. That supports a large change's direction, and not its size. The other quantities are unchecked. No measured shift was compared for Ba. Measured with Sc alone, in other stacks: −0.05 V for a whole film of its oxide, with fixed charge taken out (Adachi et al., ECS Transactions 11(4), 157, 2007).", "limits": "There is no silicon channel, gate metal or fixed charge, and the layer was put at the interface by hand. The potentials have no explicit long-range electrostatics. PET-MAD's energies favour large dipoles more than r²SCAN's do, so it probably exaggerates differences between layers. The slab's free faces can set its gap. The melt's height is fixed by an assumed volume for each oxide, which the added thickness mostly repeats.", "note": "This is one small glass. Its step scatters from glass to glass by 0.6 to 1.2 V, depending on the layer, so only the mean of many is a prediction. A state's shares are as the DFT code divides it among the atoms, and another division would give other shares.", "zero_of_the_shifts": "The blank only adds HfO₂ to HfO₂, which should shift nothing, yet its vacuum step lies 0.26 ± 0.05 V from that of the stack with no layer, for an unknown cause. So the zero of these shifts is unsure by about that much, and those from the blank were mostly more negative than the measured ones.", "threshold_shift_of_all_cells_V": {"mean": -1.13, "standard_error": 0.088, "cells": 126, "mean_from_the_stack_with_no_layer": -0.873}, "r2SCAN": {"vacuum_step_hafnia_less_silica_eV": -0.725, "slab_gap_eV": 4.204, "highest_filled_state_shares": {"O": 0.94, "Si": 0.04, "Hf": 0.0, "Sc": 0.0, "Ba": 0.02}, "lowest_empty_state_shares": {"O": 0.43, "Si": 0.0, "Hf": 0.54, "Sc": 0.01, "Ba": 0.01}, "threshold_shift_V": -0.901, "largest_force_left_eV_per_angstrom": 0.09, "dopants": {"Ba": {"effective_coordination_number": 5.73, "oxygen_bond_angstrom": 2.716, "share_of_its_oxygens_on_Si": 0.62, "share_of_its_oxygens_on_Hf": 0.48}, "Sc": {"effective_coordination_number": 5.16, "oxygen_bond_angstrom": 2.078, "share_of_its_oxygens_on_Si": 0.3, "share_of_its_oxygens_on_Hf": 0.8}}, "Si_O_Si_bridges": 42, "oxygens_on_one_Si": 12, "O_O_bonds": 0}, "structure_from_the_learned_potentials": {"cell_angstrom": [10.5, 10.5, 30.0], "elements": "O Si O O O O O O O O O O O Si Si Si O O Si Si O O O O Si Si O Si Si O Si O Si O O O O Si O Si Si O O O Si O O O O O Si O O O O O O O Si O Si O Si O O Si Si Si Si O O O O Hf O O O Hf O O O Hf O O Hf O O Hf Hf O O Hf O O O O Hf O O O O Hf Hf O Hf O Hf Hf O Hf O O O Hf O O Hf O O Hf O O O Hf Hf O Hf O O O O Hf Hf O O Hf O O O O O Hf O O O O Sc O O Sc Ba Ba O Ba O O Ba O Ba Ba O", "tags": "10011000111011110011001000001110011011000111110101101001111000011100110012112122211122112221111112212122222121121222112122112111221221122111222111111111111111111", "positions_angstrom": [[9.826, 8.746, 12.799], [8.002, 7.991, 6.27], [7.133, 3.147, 7.641], [7.836, 6.582, 9.729], [2.6, 5.386, 11.149], [8.863, 3.274, 5.733], [6.727, 7.056, 5.883], [1.797, 2.548, 8.72], [1.327, 8.342, 14.412], [5.888, 6.783, 13.518], [5.778, 8.09, 9.484], [3.029, 1.208, 6.806], [7.654, 2.487, 14.829], [7.246, 3.423, 13.558], [0.942, 5.157, 11.367], [2.204, 0.709, 14.398], [7.755, 9.486, 5.608], [6.931, 1.698, 5.384], [6.811, 6.057, 14.672], [2.906, 9.292, 12.03], [6.109, 5.636, 8.016], [7.339, 0.576, 7.744], [0.391, 4.204, 10.141], [2.779, 5.827, 8.621], [5.842, 5.8, 6.429], [6.678, 1.872, 8.511], [9.803, 2.257, 8.188], [6.895, 0.259, 6.185], [4.356, 8.847, 9.648], [3.674, 8.005, 12.655], [4.814, 7.992, 13.863], [10.271, 7.116, 8.401], [10.006, 3.238, 6.87], [1.45, 9.034, 11.393], [8.25, 3.112, 12.25], [5.298, 10.439, 6.188], [7.601, 7.089, 15.593], [8.435, 1.799, 11.248], [10.113, 4.796, 7.316], [2.876, 5.554, 7.022], [8.895, 7.682, 9.059], [7.232, 1.99, 10.029], [0.266, 6.641, 11.294], [7.986, 0.542, 12.074], [0.051, 9.276, 14.157], [0.936, 4.515, 12.806], [8.03, 8.326, 7.854], [5.054, 5.78, 10.282], [1.516, 6.285, 6.436], [2.917, 0.074, 13.03], [0.012, 8.243, 11.428], [4.183, 9.732, 8.353], [5.69, 3.328, 13.186], [0.881, 2.665, 6.221], [4.234, 6.1, 6.298], [9.475, 8.64, 10.229], [0.581, 0.368, 14.135], [3.266, 7.724, 9.975], [3.469, 6.126, 10.026], [3.01, 3.944, 6.828], [10.464, 6.344, 6.977], [6.355, 4.455, 5.613], [4.367, 0.51, 7.391], [9.475, 9.194, 15.36], [9.984, 1.849, 10.634], [6.244, 6.511, 9.391], [2.219, 2.569, 7.14], [7.271, 3.165, 6.028], [0.276, 2.71, 9.473], [4.012, 9.851, 10.892], [9.401, 7.14, 5.971], [5.075, 1.674, 8.294], [7.368, 2.031, 21.007], [9.14, 9.945, 24.188], [2.384, 9.344, 19.848], [5.792, 1.704, 18.448], [5.639, 8.482, 22.795], [9.028, 5.954, 20.436], [2.139, 0.704, 22.608], [2.14, 3.23, 22.797], [7.39, 0.738, 24.564], [7.164, 8.493, 19.296], [9.087, 7.438, 18.97], [2.725, 10.448, 15.732], [7.388, 7.363, 23.085], [3.888, 5.989, 24.556], [2.218, 6.725, 19.053], [1.067, 5.518, 17.576], [2.14, 9.947, 24.19], [3.891, 8.797, 24.616], [9.138, 0.699, 22.605], [5.765, 0.992, 20.246], [9.156, 1.89, 18.734], [10.05, 4.82, 19.127], [1.781, 1.426, 18.67], [3.959, 7.002, 20.959], [4.588, 6.185, 17.027], [3.89, 0.739, 24.56], [2.14, 8.48, 22.797], [7.583, 10.119, 20.305], [5.64, 5.956, 22.603], [2.468, 5.438, 20.612], [3.889, 2.114, 23.089], [9.139, 3.225, 22.8], [5.64, 4.698, 24.185], [7.386, 3.549, 24.615], [3.888, 7.365, 23.087], [0.394, 2.881, 18.81], [7.388, 8.797, 24.612], [3.902, 8.235, 19.364], [3.841, 1.476, 20.829], [0.391, 3.546, 24.615], [7.444, 4.721, 20.096], [5.64, 9.948, 24.188], [9.141, 8.476, 22.797], [0.387, 5.987, 24.565], [9.066, 0.906, 20.477], [0.377, 6.923, 20.967], [9.143, 5.948, 22.604], [1.972, 0.674, 20.47], [2.134, 5.953, 22.606], [3.89, 3.548, 24.614], [0.402, 2.068, 20.92], [9.197, 7.706, 16.723], [0.389, 7.36, 23.09], [3.862, 8.094, 17.419], [5.657, 5.528, 20.334], [5.308, 9.582, 19.617], [0.39, 8.796, 24.616], [7.389, 5.99, 24.556], [2.821, 5.394, 16.556], [2.139, 4.697, 24.188], [7.388, 2.112, 23.09], [1.983, 4.163, 19.169], [4.101, 4.435, 20.889], [0.39, 2.111, 23.089], [5.639, 3.231, 22.794], [5.694, 7.069, 18.854], [0.716, 3.541, 16.974], [0.75, 7.982, 17.354], [5.642, 0.705, 22.608], [9.14, 4.696, 24.188], [0.387, 0.736, 24.56], [7.735, 8.992, 17.499], [5.061, 4.76, 18.37], [9.951, 5.866, 16.461], [0.619, 8.273, 19.442], [7.751, 4.949, 13.96], [0.03, 10.028, 20.215], [2.409, 8.517, 16.049], [10.318, 3.202, 14.537], [7.185, 10.474, 15.53], [5.499, 9.42, 14.009], [3.523, 4.721, 13.68], [2.481, 2.28, 14.512], [3.986, 7.367, 15.112], [5.518, 0.943, 12.257], [5.763, 5.258, 15.674], [7.399, 3.599, 17.681], [3.558, 2.56, 17.291], [7.349, 7.177, 20.94]]}, "structure_after_r2SCAN": {"cell_angstrom": [10.5, 10.5, 30.0], "elements": "O Si O O O O O O O O O O O Si Si Si O O Si Si O O O O Si Si O Si Si O Si O Si O O O O Si O Si Si O O O Si O O O O O Si O O O O O O O Si O Si O Si O O Si Si Si Si O O O O Hf O O O Hf O O O Hf O O Hf O O Hf Hf O O Hf O O O O Hf O O O O Hf Hf O Hf O Hf Hf O Hf O O O Hf O O Hf O O Hf O O O Hf Hf O Hf O O O O Hf Hf O O Hf O O O O O Hf O O O O Sc O O Sc Ba Ba O Ba O O Ba O Ba Ba O", "tags": "10011000111011110011001000001110011011000111110101101001111000011100110012112122211122112221111112212122222121121222112122112111221221122111222111111111111111111", "positions_angstrom": [[9.82, 8.661, 12.856], [8.002, 7.991, 6.27], [7.133, 3.147, 7.641], [7.834, 6.581, 9.726], [2.594, 5.363, 11.148], [8.863, 3.274, 5.733], [6.727, 7.056, 5.883], [1.797, 2.548, 8.72], [1.37, 8.21, 14.399], [5.884, 6.63, 13.501], [5.77, 8.081, 9.473], [3.029, 1.208, 6.806], [7.665, 2.312, 14.826], [7.249, 3.277, 13.578], [0.942, 5.119, 11.386], [2.228, 0.587, 14.432], [7.755, 9.486, 5.608], [6.931, 1.698, 5.384], [6.904, 5.981, 14.623], [2.919, 9.204, 12.052], [6.109, 5.636, 8.016], [7.339, 0.576, 7.744], [0.385, 4.178, 10.154], [2.779, 5.827, 8.621], [5.842, 5.8, 6.429], [6.678, 1.872, 8.511], [9.803, 2.257, 8.188], [6.895, 0.259, 6.185], [4.348, 8.836, 9.645], [3.695, 7.903, 12.643], [4.814, 7.838, 13.867], [10.271, 7.116, 8.401], [10.006, 3.238, 6.87], [1.449, 8.973, 11.433], [8.244, 2.953, 12.272], [5.298, 10.439, 6.188], [7.821, 7.076, 15.316], [8.449, 1.7, 11.211], [10.113, 4.796, 7.316], [2.876, 5.554, 7.022], [8.895, 7.682, 9.059], [7.241, 1.979, 10.018], [0.247, 6.592, 11.321], [8.018, 0.38, 11.944], [0.096, 9.16, 14.199], [0.953, 4.454, 12.815], [8.03, 8.326, 7.854], [5.051, 5.77, 10.281], [1.516, 6.285, 6.436], [2.962, -0.032, 13.073], [0.0, 8.195, 11.464], [4.183, 9.732, 8.353], [5.686, 3.2, 13.226], [0.881, 2.665, 6.221], [4.234, 6.1, 6.298], [9.484, 8.612, 10.25], [0.615, 0.248, 14.147], [3.259, 7.711, 9.967], [3.464, 6.111, 10.033], [3.01, 3.944, 6.828], [10.464, 6.344, 6.977], [6.355, 4.455, 5.613], [4.367, 0.51, 7.391], [9.612, 9.086, 15.477], [10.006, 1.799, 10.617], [6.242, 6.503, 9.395], [2.219, 2.569, 7.14], [7.271, 3.165, 6.028], [0.276, 2.692, 9.474], [4.01, 9.81, 10.912], [9.401, 7.14, 5.971], [5.075, 1.674, 8.294], [7.346, 1.725, 21.039], [9.108, 9.619, 24.219], [2.367, 9.062, 19.902], [5.772, 1.445, 18.504], [5.608, 8.155, 22.826], [9.006, 5.673, 20.456], [2.108, 0.378, 22.639], [2.109, 2.904, 22.827], [7.359, 0.412, 24.595], [7.146, 8.193, 19.305], [9.08, 7.16, 18.99], [2.734, 10.299, 15.759], [7.357, 7.037, 23.115], [3.856, 5.663, 24.587], [2.199, 6.441, 19.073], [1.076, 5.248, 17.595], [2.108, 9.62, 24.22], [3.859, 8.471, 24.647], [9.106, 0.373, 22.636], [5.743, 0.691, 20.277], [9.137, 1.591, 18.743], [10.02, 4.52, 19.171], [1.762, 1.155, 18.706], [3.934, 6.702, 20.984], [4.582, 5.973, 17.049], [3.858, 0.413, 24.59], [2.108, 8.153, 22.828], [7.58, 9.833, 20.268], [5.609, 5.63, 22.634], [2.44, 5.156, 20.637], [3.858, 1.788, 23.12], [9.108, 2.898, 22.831], [5.608, 4.372, 24.216], [7.355, 3.223, 24.645], [3.857, 7.039, 23.117], [0.362, 2.598, 18.825], [7.357, 8.471, 24.642], [3.878, 7.96, 19.406], [3.817, 1.175, 20.87], [0.359, 3.22, 24.645], [7.412, 4.445, 20.105], [5.609, 9.622, 24.219], [9.11, 8.15, 22.827], [0.355, 5.661, 24.595], [9.044, 0.627, 20.501], [0.36, 6.622, 20.992], [9.112, 5.622, 22.634], [1.946, 0.394, 20.5], [2.102, 5.627, 22.637], [3.859, 3.222, 24.645], [0.37, 1.789, 20.944], [9.244, 7.491, 16.731], [0.358, 7.033, 23.121], [3.812, 7.855, 17.458], [5.628, 5.245, 20.354], [5.294, 9.284, 19.661], [0.359, 8.47, 24.647], [7.358, 5.664, 24.587], [2.817, 5.143, 16.534], [2.108, 4.371, 24.218], [7.357, 1.786, 23.121], [1.95, 3.901, 19.173], [4.072, 4.146, 20.873], [0.358, 1.785, 23.119], [5.608, 2.905, 22.825], [5.654, 6.793, 18.861], [0.688, 3.281, 16.997], [0.768, 7.733, 17.372], [5.611, 0.379, 22.638], [9.108, 4.37, 24.219], [0.356, 0.41, 24.591], [7.688, 8.655, 17.485], [5.033, 4.501, 18.347], [9.907, 5.611, 16.529], [0.605, 7.996, 19.478], [7.773, 4.798, 13.94], [0.01, 9.743, 20.25], [2.419, 8.352, 16.069], [10.321, 3.103, 14.551], [7.277, 10.224, 15.53], [5.513, 9.257, 14.044], [3.502, 4.584, 13.708], [2.495, 2.158, 14.548], [3.982, 7.202, 15.111], [5.581, 0.796, 12.332], [5.948, 5.264, 15.77], [7.39, 3.348, 17.706], [3.532, 2.341, 17.359], [7.315, 6.883, 20.956]]}, "run_times": ["melt and quench of 2 cells with the learned potential PET-MAD, 64 runs (161 atoms): 2,143 to 4,355 s each on 4 vCPUs (AMD EPYC, Intel Xeon).", "r²SCAN relaxation, 127 runs (161 atoms): 105 to 1,159 s each on 16 vCPUs (AMD EPYC, Intel Xeon).", "HSE06 single point, 4 runs (161 atoms): 403 to 1,160 s each on 16 vCPUs (AMD EPYC, Intel Xeon)."]}